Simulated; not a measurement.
{"formula": "SrCa3Mg8", "space_group": "R3m", "property": "surface energy and work function", "of": {"face": "(1 0 -1 1)", "terminations": ["Mg, with Ca at 1.01 Å, 3 Mg at 1.34 Å, Ca at 1.67 Å, Mg at 2.68 Å and Ca at 3.67 Å beneath it as cut", "Sr, with 3 Mg at 0.34 Å beneath it as cut"]}, "method": {"name": "r²SCAN on a slab", "program": "dft", "known_error": "In our r²SCAN tests, work functions were 0.2 eV too low on average and up to 0.7 (37 faces of 16 crystals), and five elements' mean surface energies within 21% of measurement; compounds' are untested."}, "notes": ["The surface stress is rough: in our test on one face of a metal, it went from 0.8 to 1.9 N/m with the mesh and the thickness.", "The cut breaks 16.9 Ca–Mg (3.67 to 3.75 Å), 10.7 Mg–Mg (3.11 to 3.15 Å), 6.1 Sr–Mg (3.68 to 3.71 Å), 3.1 Sr–Ca (3.86 Å) and 1.5 Ca–Ca (3.83 Å) bonds per nm², for the two new faces together.", "The slab's two sides differ, so its energy and stress are their means, and any pair of numbers is in the order of the terminations.", "The slab is bare and stoichiometric. A learned potential (PET-OMat) chose its cut and starting positions, from which r²SCAN relaxed it, with its middle held. A reconstruction may have been missed, and no other thickness was tried."], "structure": {"cell": {"a": 6.272, "c": 30.747}, "sites": [["Sr", "3a", 0, 0, 0], ["Ca", "3a", 0, 0, 0.1258], ["Ca", "3a", 0, 0, 0.4996], ["Ca", "3a", 0, 0, 0.6236], ["Mg", "3a", 0, 0, 0.3121], ["Mg", "3a", 0, 0, 0.8124], ["Mg", "9b", 0.1663, 0.8337, 0.3968], ["Mg", "9b", 0.1674, 0.8326, 0.8946]], "relaxed_in": "r²SCAN", "starting_structure": "a calculated one from the Alexandria database", "slab": {"atoms": 24, "thickness_A": 10.7, "surface_cell": {"a": 6.27, "b": 10.87, "gamma": 106.8}}}, "values": {"mean_surface_energy_J_per_m2": 0.7, "work_function_eV": [3.32, 2.99], "mean_tensile_surface_stress_averaged_over_directions_N_per_m": 0.3, "outer_atoms_move_out_from_slab_middle_A": [{"Mg": -0.27}, {"Sr": 0.07}]}, "ground_state": {"method": "r²SCAN", "program": "dft", "energy_above_hull_meV_per_atom": 7, "magnetic_order": "none"}, "notes_on_the_results": {"notes": ["Another cut of this face gives 0.7 J/m², as the mean of its two sides."]}, "run_times": {"this_property": ["The learned potential PET-OMat, first guess at the structure, which DFT may not use (12 atoms): 9 s on 4 vCPUs (AMD EPYC).", "The learned potential PET-OMat, screening and relaxations of candidate slabs, 3 runs (at most 112 atoms): from 40 s (1 face) to 2.6 min (12 faces) on 16 vCPUs, summing to 4.5 min.", "r²SCAN relaxation in a fixed cell, 6 runs (cell with vacuum, 4 steps): from 20 s (24 atoms, 36 k-points) to 89 s (48 atoms, 24 k-points) on 16 vCPUs (AMD EPYC), summing to 4.3 min.", "r²SCAN single point, 10 runs: from 13 s (24 atoms, 81 k-points, cell with vacuum) to 2.0 min (24 atoms, 315 k-points) on 16 vCPUs (AMD EPYC), summing to 7.8 min.", "Together these used 4.4 vCPU-hours.", "These runs were for 6 cuts of its faces together."]}}